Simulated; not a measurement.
{"formula": "GeSeS", "space_group": "Pmm2", "property": "Seebeck coefficient against doping and temperature", "of": {"carriers": "holes"}, "method": {"name": "Boltzmann equation at a constant relaxation time, on HSE06's bands with spin–orbit coupling, as our own script fitted them to its levels and r²SCAN's", "program": "The DFT code and BoltzTraP2 26.3.1", "known_error": "In our tests on 16 doped crystals with gaps under 1 eV in r²SCAN, it missed 66 measured coefficients by 20 μV/K in the median, and nine in ten by under 70."}, "notes": ["BoltzTraP2 interpolated the bands from 655 k-points that symmetry leaves distinct, and misses further points near the edges by about 1 meV.", "Each mass is that of one parabolic band with as many holes and the same conductivity or Seebeck coefficient. Those are of the holes alone, and count the undoped crystal's own among them.", "While one sign of carrier conducts, the coefficient depends on how the relaxation time changes with energy, and not on its length. The second set of values has scattering in proportion to the density of states, which in doped crystals missed measurements by more, nearly always falling short, and sometimes had the wrong sign.", "The highest power factor is sought among the dopings of 10¹⁷ to 10²¹ per cm³ that give the coefficient the carriers' own sign, and leave the Fermi level within 0.5 eV of the gap.", "Doping only moves the Fermi level in the static crystal's bands, which is crude at 10²¹ per cm³. Phonon drag and polarons are left out, and whether the crystal can be so doped or so heated isn't calculated."], "caution": "Some of these results are doubtful; see the notes after them.", "values": {"net_doping_per_cm3": [1e+18, 1e+19, 1e+20, 1e+21], "seebeck_coefficient_microvolt_per_K": {"300 K": [588, 390, 194, 40], "600 K": [653, 455, 257, 78], "900 K": [464, 490, 296, 109]}, "seebeck_coefficient_with_scattering_by_density_of_states_microvolt_per_K": {"300 K": [567, 370, 183, 32], "600 K": [636, 442, 245, 63], "900 K": [-88, 457, 279, 89]}, "seebeck_coefficient_by_axis_microvolt_per_K": {"a": {"300 K": [589, 391, 195, 41], "600 K": [654, 456, 258, 79], "900 K": [569, 494, 298, 112]}, "b": {"300 K": [580, 382, 187, 31], "600 K": [641, 443, 246, 61], "900 K": [260, 469, 277, 83]}, "c": {"300 K": [565, 372, 225, 92], "600 K": [714, 561, 370, 162], "900 K": [-684, 369, 412, 196]}}, "conductivity_over_relaxation_time_1e18_per_ohm_m_s": {"300 K": [0.04, 0.4, 4.0, 37], "600 K": [0.039, 0.39, 3.9, 37], "900 K": [0.049, 0.38, 3.8, 36]}, "conductivity_over_relaxation_time_by_axis_1e18_per_ohm_m_s": {"a": {"300 K": [0.1, 1.0, 10, 98], "600 K": [0.1, 1.0, 10, 98], "900 K": [0.12, 1.0, 9.9, 96]}, "b": {"300 K": [0.017, 0.17, 1.6, 13], "600 K": [0.015, 0.15, 1.5, 12], "900 K": [0.021, 0.14, 1.4, 11]}, "c": {"300 K": [0.00016, 0.0015, 0.013, 0.46], "600 K": [0.00023, 0.0023, 0.025, 0.59], "900 K": [0.0071, 0.0046, 0.041, 0.75]}}, "undoped_seebeck_coefficient_microvolt_per_K": {"600 K": -313, "900 K": -216}, "undoped_seebeck_coefficient_with_scattering_by_density_of_states_microvolt_per_K": {"600 K": -729, "900 K": -474}, "undoped_seebeck_coefficient_by_axis_microvolt_per_K": {"a": {"600 K": -23, "900 K": 32}, "b": {"600 K": -546, "900 K": -435}, "c": {"600 K": -885, "900 K": -661}}, "undoped_conductivity_over_relaxation_time_1e18_per_ohm_m_s": {"600 K": 0.0011, "900 K": 0.038}, "undoped_conductivity_over_relaxation_time_by_axis_1e18_per_ohm_m_s": {"a": {"600 K": 0.0019, "900 K": 0.065}, "b": {"600 K": 0.00068, "900 K": 0.025}, "c": {"600 K": 0.00068, "900 K": 0.024}}, "undoped_carriers_of_each_sign_per_cm3": {"600 K": 8100000000000000.0, "900 K": 3.1e+17}, "fermi_level_below_the_valence_band_top_eV": {"300 K": [-0.12, -0.06, 0.01, 0.2], "600 K": [-0.28, -0.16, -0.03, 0.19], "900 K": [-0.45, -0.28, -0.09, 0.18]}, "conductivity_mass_in_electron_masses": {"300 K": [0.7, 0.7, 0.71, 0.76], "600 K": [0.72, 0.72, 0.73, 0.77], "900 K": [0.74, 0.74, 0.75, 0.78]}, "seebeck_mass_in_electron_masses": {"300 K": [2.1, 2.1, 2.0, 1.3], "600 K": [1.7, 1.7, 1.7, 1.3], "900 K": [1.5, 1.5, 1.5, 1.3]}, "highest_power_factor_over_relaxation_time_1e10_W_per_m_K2_s": {"300 K": 15, "600 K": 31, "900 K": 48}, "doping_at_that_power_factor_per_cm3": {"300 K": 1e+20, "600 K": 3e+20, "900 K": 5e+20}, "seebeck_coefficient_at_that_power_factor_microvolt_per_K": {"300 K": 166, "600 K": 167, "900 K": 164}, "gap_of_these_bands_eV": 0.92}, "structure": {"cell": {"a": 3.516, "b": 3.622, "c": 5.722}, "sites": [["Ge", "1a", 0, 0, 0], ["Se", "1b", 0, 0.5, 0.265], ["S", "1c", 0.5, 0, 0.7539]], "relaxed_in": "r²SCAN+rVV10", "starting_structure": "a calculated one from the Alexandria database"}, "ground_state": {"method": "r²SCAN+rVV10", "program": "dft", "energy_above_hull_meV_per_atom": 50, "magnetic_order": "none"}, "notes_on_the_results": {"notes": ["The bands are r²SCAN's, corrected by a fit to HSE06's own levels at 88 k-points. Near the edges the fit misses a point that is left out of it by about 1 meV, on average.", "The bands have a gap of 0.92 eV, against a gap of 0.31 eV in r²SCAN with spin–orbit coupling.", "Within 0.3 eV of their top, the valence bands have maxima at the zone-boundary point k = (0, 0.5, 0.5) (one valley). Here k is in the reciprocal axes of the conventional cell. Valleys with a barrier of under 15 meV between them count as one.", "The undoped crystal's own electrons and holes change the coefficient by 10 μV/K or more up to 10¹⁸ per cm³ at 900 K, and the second set's often at heavier doping and lower temperature too. Those values hang on the gap, and on giving electrons and holes the same relaxation time.", "The undoped values hang on the gap, and the coefficient above all on the assumption that electrons and holes have the same relaxation time. At 600 K they hold only for a perfect crystal, since a real one's defects can outnumber so few carriers. At 300 K the gap is too wide for the sums to give them.", "The values without an axis are for grains of all orientations side by side. It can conduct under 5% as well along c as it does at best, so the coefficient there is of little use, and a few carriers of the other sign can set it.", "The remaining notes are on the crystal's structure and ground state.", "The crystal's relaxation began in space group P1 with 3 atoms in the primitive cell, and ended within 0.03 Å of the higher symmetry of space group Pmm2.", "In r²SCAN+rVV10, a gap as narrow as this crystal's is often half the real one, or less."]}, "run_times": {"this_property": ["r²SCAN single point, 2 runs (3 atoms): 6 s (120 k-points) and 9 s (480 k-points) on 4 vCPUs (AMD EPYC).", "r²SCAN single point with band energies, 2 runs (3 atoms, 288 k-points): 9 s (bands at 27 k-points) and 15 s (bands at 481 k-points) on 4 vCPUs (AMD EPYC).", "r²SCAN+SOC single point with band energies, 3 runs (3 atoms, 240 k-points): from 6 s (bands at 155 k-points) to 18 s (bands at 270 k-points) on 16 vCPUs, summing to 38 s.", "r²SCAN+SOC single point with band energies, 2 runs (3 atoms, 240 k-points): 21 s (bands at 40 k-points) and 26 s (bands at 5 k-points) on 4 vCPUs (Intel Xeon).", "Gaussian-process model of a hybrid's correction to the bands, 3 runs: 2 s each on 4 vCPUs (AMD EPYC), summing to 6 s.", "HSE06+SOC single point with band energies, 2 runs (3 atoms, 108 k-points, light settings): 48 s (bands at 20 k-points) and 55 s (bands at 28 k-points) on 16 vCPUs (Intel Xeon).", "BoltzTraP2, band interpolation and Boltzmann transport (3 atoms, 8 bands, 655 irreducible k-points): 12 s on 4 vCPUs (AMD EPYC).", "BoltzTraP2, band interpolation and search for valleys (3 atoms, 8 bands, 655 irreducible k-points): 10 s on 4 vCPUs (AMD EPYC).", "Together these used 45 vCPU-minutes."]}}